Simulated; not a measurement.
{"formula": "Hf2Pd", "space_group": "I4/mmm", "property": "surface energy and work function", "of": {"face": "(0 0 1)", "termination": "half a plane of Pd, with Hf at 1.71 Å beneath it as cut"}, "method": {"name": "r²SCAN on a slab", "program": "dft", "known_error": "In our r²SCAN tests, work functions were 0.2 eV too low on average and up to 0.7 (37 faces of 16 crystals), and five elements' mean surface energies within 21% of measurement; compounds' are untested."}, "notes": ["The surface stress is rough: in our test on one face of a metal, it went from 0.8 to 1.9 N/m with the mesh and the thickness.", "The cut leaves half of one plane on each side, and a face that ends in a whole plane can have very different values.", "The cut breaks 37.4 Hf–Pd (2.88 Å), 18.7 Pd–Pd (3.27 Å) and 9.4 Hf–Hf (3.42 Å) bonds per nm², for the two new faces together.", "The slab is bare and stoichiometric. A learned potential (PET-OMat) chose its cut and starting positions, from which r²SCAN relaxed it. A reconstruction may have been missed, and no other thickness was tried.", "The values leave out spin–orbit coupling."], "structure": {"cell": {"a": 3.268, "c": 10.824}, "sites": [["Hf", "4e", 0, 0, 0.3419], ["Pd", "2a", 0, 0, 0]], "relaxed_in": "r²SCAN", "starting_structure": "a measured one from the Crystallography Open Database", "slab": {"atoms": 18, "thickness_A": 16.2, "surface_cell": {"a": 4.62, "b": 4.62, "gamma": 90.0}}}, "values": {"surface_energy_J_per_m2": 1.77, "work_function_eV": 4.37, "tensile_surface_stress_averaged_over_directions_N_per_m": 1.2, "outer_atoms_move_out_from_slab_middle_A": {"Pd": -0.3}}, "ground_state": {"method": "r²SCAN", "program": "dft", "energy_above_hull_meV_per_atom": 0, "magnetic_order": "none"}, "notes_on_the_results": {"notes": ["Another cut of this face gives 1.87 J/m², as the mean of its two sides."]}, "run_times": {"this_property": ["The learned potential PET-OMat, first guess at the structure, which DFT may not use (3 atoms): 8 s on 4 vCPUs (Intel Xeon).", "The learned potential PET-OMat, screening and relaxations of candidate slabs, 3 runs (at most 112 atoms): from 31 s (1 face) to 96 s (13 faces) on 16 vCPUs (AMD EPYC), summing to 2.9 min.", "r²SCAN relaxation in a fixed cell, 5 runs (cell with vacuum): from 17 s (9 atoms, 144 k-points, 5 steps) to 1.9 min (30 atoms, 42 k-points, 5 steps) on 16 vCPUs (AMD EPYC), summing to 4.8 min.", "r²SCAN single point, 6 runs: from 11 s (6 atoms, 12×12×12 k-mesh) to 1.8 min (21 atoms, 136 k-points, cell with vacuum) on 16 vCPUs (AMD EPYC), summing to 6.0 min.", "r²SCAN single point, 4 runs: from 30 s (3 atoms, 3,468 k-points) to 87 s (3 atoms, 3,570 k-points) on 4 vCPUs (AMD EPYC), summing to 3.5 min.", "Together these used 3.9 vCPU-hours.", "These runs were for 5 cuts of its faces together."]}}